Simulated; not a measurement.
{"formula": "Na3Pb2USe6", "space_group": "C2/m", "property": "refractive index and optical absorption", "method": {"name": "r²SCAN+rVV10 by independent particles, moved to HSE06's gap, without excitons, local fields, phonons or spin–orbit coupling", "program": "dft", "known_error": "We have no test on magnets, and in our tests on 54 other crystals with direct gaps over 1.2 eV, it missed the refractive index measured below the gap by 3% on average."}, "notes": ["In a magnet one shift for all transitions is crude, and those within an ion's own shell, which colour many such crystals, are missing. With Pb and uranium, spin–orbit coupling could lower the edge by anything from almost nothing to about 1.2 eV, and no value from this spectrum is corrected for that. If p, d or f levels of Pb and uranium form a band edge, spin–orbit coupling mixes them, which can brighten a weak or forbidden transition, though not one that parity forbids, and can shrink the spread between polarisations. r²SCAN+rVV10 misplaces the f levels of uranium, so the transitions from or to them are unreliable.", "Spin–orbit coupling, which is left out, splits a partly filled f shell, and may change the gap and this spectrum markedly.", "The onsets share the error of HSE06's gap. We have no test on such magnets, and in our tests on four magnetic dioxides of actinides HSE06 missed the measured gap by 0.3 eV on average.", "The remaining notes are on the crystal's structure and ground state.", "A partly filled 5f shell has several states in r²SCAN, and a calculation can end in one that is up to 0.1 eV per atom above the lowest, with another gap and another ranking of the magnetic orders.", "The ground state's moments on uranium are the spins alone, without the orbital moments that spin–orbit coupling brings. The real moments on uranium, and their order, may be quite different, or they may vanish.", "r²SCAN puts the filled 5f levels of uranium too high and the empty ones too low, so the real gap may be much wider than r²SCAN's.", "With spin–orbit coupling a gap in r²SCAN+rVV10 is usually too narrow, so it needn't be nearer the real one than the gap without.", "r²SCAN+rVV10 can choose the wrong magnetic order, or give one to a crystal that really has none."], "caution": "Some of these results are doubtful; see the notes after them.", "values": {"refractive_index_at_long_wavelengths": 2.71, "electronic_permittivity": 7.37, "refractive_index_at_589_nm": 3.1, "refractive_index_at_589_nm_by_polarisation": {"perpendicular to the ab plane": 2.81, "along b": 3.21, "along a": 3.27}, "birefringence_at_long_wavelengths": 0.268, "birefringence_at_589_nm": 0.465, "abbe_number": null, "onset_of_direct_absorption_at_1_per_μm_eV": 1.89, "onset_above_band_gap_eV": 0.15, "onset_of_direct_absorption_at_10_per_μm_eV": 2.5, "direct_absorption_at_589_nm_per_μm": 3.2, "efficiency_of_an_ideal_solar_cell_0.5_μm_thick_by_direct_absorption_percent": 22.9}, "structure": {"cell": {"a": 7.407, "b": 12.827, "c": 7.199, "beta": 110.28}, "sites": [["Na", "2a", 0, 0, 0], ["Na", "4g", 0, 0.3258, 0], ["Pb", "4h", 0, 0.1654, 0.5], ["U", "2d", 0, 0.5, 0.5], ["Se", "4i", 0.2753, 0, 0.7365], ["Se", "8j", 0.233, 0.3469, 0.7397]], "relaxed_in": "r²SCAN+rVV10", "starting_structure": "a calculated one from the Alexandria database"}, "ground_state": {"method": "r²SCAN+rVV10", "program": "dft", "energy_above_hull_meV_per_atom": 0, "magnetic_order": "antiferromagnetic"}, "notes_on_the_results": {"notes": ["Every transition is moved up by 0.56 eV, which makes the least direct gap 1.79 eV, as in HSE06. The band gap in HSE06 is 1.74 eV, and without phonons nothing is absorbed between the two.", "The transition across r²SCAN+rVV10's least direct gap is forbidden or nearly so: its Kane energy 2|p|²/m is under 0.01 eV. The first transition at that point whose mean Kane energy is 1 eV or more lies 2.13 eV higher.", "Some polarisation reaches 1 per μm at 1.85 eV, and at 2.00 eV all of them do, a spread of 0.15 eV. The first polarisation lies along b and the last at 34° from c, 90° apart.", "Up to 9 eV, the mean ε₂, smoothed by 0.1 eV, has peaks of 4.9 at 2.9 eV, 15 at 4.7 eV and 5.1 at 7.7 eV.", "Light of 589 nm lies above the direct gap, so the index there is the real part of a complex one, which we haven't tested and which can change fast with the wavelength. The mean index rises by 0.2067 from 656 to 486 nm, for an Abbe number of 10.2, which doesn't count, since the crystal absorbs at or near those wavelengths.", "Sunlight (AM1.5G) offers 21.4 mA/cm² above the band gap of 1.74 eV, of which a film 500 nm thick on a mirror, with no reflection at its front, absorbs 17.4. With only the radiative loss of a perfect absorber with that gap, a film's efficiency would be 22.9%.", "The remaining notes are on the crystal's structure and ground state.", "The spins lie 7.2 Å or more apart and hardly couple, so they would be paramagnetic at all but the lowest temperatures.", "The ground state's band edges weren't searched for again with spin–orbit coupling, so its gap with that may be too wide."]}, "run_times": {"this_property": ["HSE06 single point with band energies, 2 runs (24 atoms, 12 k-points, bands at 4 k-points, spin-polarised): 8.4 to 30 min each on 32 vCPUs (Intel Xeon).", "PBEsol+U single point, 2 runs (24 atoms, 4 k-points, spin-polarised): 55 to 60 s each on 4 vCPUs (Intel Xeon).", "PBEsol+U single point (24 atoms, 4 k-points, spin-polarised): 1.9 min on 16 vCPUs (Intel Xeon).", "PBEsol+U search for the lowest filling of the orbitals (24 atoms, 4 k-points, spin-polarised, light settings): 18 min on 4 vCPUs (Intel Xeon).", "r²SCAN+rVV10 single point with independent-particle optics, 2 runs (24 atoms, 75 k-points, spin-polarised): 2.2 min (1 k-point for the optics, 61 empty bands) and 50 min (139 empty bands, k·p interpolation between the k-points) on 16 vCPUs (Intel Xeon).", "Together these used 36 vCPU-hours."]}}